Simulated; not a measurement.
{"formula": "MnGaTeO6", "space_group": "C2/c", "property": "orbital make-up of the electronic states", "method": {"name": "r²SCAN+U (U = 1.7 eV on Mn), with Löwdin's projections of the states", "program": "our DFT code", "known_error": "In our tests on eleven compounds of Cr to Ni, VASP's U, which acts on other orbitals than our DFT code's, gave the d states 1 to 9 points more of the valence edge, in one made the lowest empty state another band's, and moved the d states' centre up by up to 0.4 eV and the anion's p down by up to 0.6 in the five where those were compared, while another choice of orbitals often changes a share by 10 to 60% of itself."}, "notes": ["Our DFT code projects the states on free atoms' orbitals, made orthogonal by Löwdin's method, and our own script averages over energy, so counts and shares are approximate.", "A shell's centre is the mean energy of the middle 80% of its filled states, over all its element's atoms, and its marks are the means around their 10% and 90% points. Its count includes its share of the bonds, so a formally empty shell has one too.", "What a shell has below the lowest energy that is counted, as in the 2s bands of N, O and F, is left out, so its count can be short.", "Energies are from the valence-band top, and states are counted down to −12 eV, or −17 for Ga 4s and Te 5s. A shell may have gaps between its marks, so its centre is a mean and needn't be a level. Weight in a distant band can pull a mark far out, and the centre too.", "The U lowers the filled states of the shell that it acts on and raises the empty ones, so these figures depend on its size.", "The shares of the highest filled and the lowest empty state are means over any states that are degenerate with them. Those within 0.3 eV can differ, since a flatter band nearby can outweigh that state.", "The rest of the states lies in shells that aren't named, such as most elements' outer s, or in no orbital, as between the atoms. Most metals' empty p shells aren't projected on, so their neighbours' counts and shares take in part of that weight.", "These states are calculated without spin–orbit coupling, which would split Te 5p.", "The remaining notes are on the crystal's structure and ground state.", "In our tests on oxides, the gap in r²SCAN with a U missed measured ones by 0.5 eV on average, and was about as often too wide as too narrow.", "r²SCAN+U can choose the wrong magnetic order, or give one to a crystal that really has none.", "With a U, an order of the d orbitals can distort a crystal far more than it really does."], "caution": "The crystal's structure or ground state is in some doubt; see the notes after the results.", "values": {"filled_shells": {"Mn 3d": {"electrons_per_atom": 4.8, "centre_eV": -3.66, "lower_mark_eV": -5.7, "upper_mark_eV": -1.2}, "Ga 4s": {"electrons_per_atom": 0.5, "centre_eV": -6.39, "lower_mark_eV": -8.2, "upper_mark_eV": -4.7}, "Ga 4p": {"electrons_per_atom": 0.7, "centre_eV": -4.4, "lower_mark_eV": -6.5, "upper_mark_eV": -2.4}, "Te 5s": {"electrons_per_atom": 0.7, "centre_eV": -9.98, "lower_mark_eV": -10.2, "upper_mark_eV": -8.4}, "Te 5p": {"electrons_per_atom": 1.2, "centre_eV": -5.88, "lower_mark_eV": -6.9, "upper_mark_eV": -3.4}, "O 2p": {"electrons_per_atom": 5.0, "centre_eV": -3.13, "lower_mark_eV": -6.5, "upper_mark_eV": -0.9}}, "shares_within_0.3_eV_of_the_valence_band_top_percent": {"O 2p": 74, "Mn 3d": 22, "the rest": 3}, "shares_within_0.3_eV_of_the_conduction_band_bottom_percent": {"Mn 3d": 53, "O 2p": 36, "Te 5p": 1, "Te 5s": 1, "Ga 4p": 1, "the rest": 8}, "shares_of_the_highest_filled_state_percent": {"O 2p": 72, "Mn 3d": 24, "the rest": 3}, "shares_of_the_lowest_empty_state_percent": {"Mn 3d": 54, "O 2p": 33, "Te 5s": 2, "Ga 4p": 1, "Te 5p": 1, "the rest": 9}, "other_spins_edge_below_the_valence_band_top_eV": 0.36, "other_spins_edge_above_the_conduction_band_bottom_eV": 1.91, "top_and_bottom_have_opposite_spins": false}, "structure": {"cell": {"a": 4.942, "b": 8.828, "c": 8.805, "beta": 90.86}, "sites": [["Mn", "4a", 0, 0, 0], ["Ga", "4e", 0, 0.3203, 0.25], ["Te", "4e", 0, 0.6523, 0.25], ["O", "8f", 0.1614, 0.4914, 0.3694], ["O", "8f", 0.1762, 0.1542, 0.374], ["O", "8f", 0.1764, 0.1934, 0.8647]], "relaxed_in": "r²SCAN+U (U = 1.7 eV on Mn)", "starting_structure": "a calculated one from the Alexandria database"}, "ground_state": {"method": "r²SCAN+U", "program": "our DFT code", "energy_above_hull_meV_per_atom": 80, "magnetic_order": "ferromagnetic"}, "notes_on_the_results": {"notes": ["The remaining notes are on the crystal's structure and ground state.", "The crystal's relaxation began in space group P-31c with 18 atoms in the primitive cell, and didn't keep that symmetry.", "The gap depends on the magnetic order: on the k-points of the final runs in r²SCAN+U, an order with opposed spins at +1.3 meV per Mn has a gap about 0.4 eV wider than the given order's.", "The electrons with a U may settle in several states, and this is the lowest that a search found in this cell."]}, "run_times": {"this_property": ["Our DFT code, r²SCAN+U single point with density of states (18 atoms, 196 k-points, 1,183-point k-mesh for the density of states, spin-polarised): 94 s on 16 vCPUs (AMD EPYC)."]}}